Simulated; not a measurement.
{"formula": "C2H3ClCuN", "space_group": "Pnma", "property": "band gap under pressure", "method": {"name": "r²SCAN+rVV10, from cells of slightly less and more volume with the shape and atoms relaxed, at 0 K", "program": "dft", "known_error": "In our tests of r²SCAN on nine mostly stiff crystals without moments, the gap's dE/d ln V was on average 1.0 eV from the measured one and its dE/dP 7 meV per GPa, though a soft crystal's error per GPa can be many times that."}, "notes": ["Its molecules, chains or layers are only weakly bound to one another, so the modulus, and any slope per GPa, is rough.", "The remaining notes are on the crystal's structure and ground state.", "r²SCAN binds monovalent Cu in halides too weakly against divalent Cu and the metal, by 0.3 to 0.5 eV for each Cu atom in our tests against measurement. So it makes the real CuCl, CuBr and CuI unstable, and halides with less Cu too stable.", "r²SCAN+rVV10 puts Cu's and Ag's filled d levels too high, so such a compound's gap is typically 0.6 to 1.1 eV too narrow, and can close."], "caution": "Some of these results are doubtful; see the notes after them.", "structure": {"cell": {"a": 8.479, "b": 3.805, "c": 11.948}, "sites": [["Cu", "4c", 0.1189, 0.25, 0.0618], ["C", "4c", 0.1307, 0.25, 0.3564], ["C", "4c", 0.4653, 0.25, 0.1171], ["N", "4c", 0.3329, 0.25, 0.094], ["H", "4c", 0.2009, 0.25, 0.4331], ["H", "8d", 0.1606, 0.0195, 0.3067], ["Cl", "4c", 0.0231, 0.25, 0.874]], "relaxed_in": "r²SCAN+rVV10", "starting_structure": "a measured one from the Crystallography Open Database"}, "values": {"gap_slope_with_pressure_meV_per_GPa": -75.9, "gap_slope_with_log_volume_eV": 1.26, "least_direct_gap_slope_with_log_volume_eV": 0.31, "hydrostatic_bulk_modulus_GPa": 16.5}, "ground_state": {"method": "r²SCAN+rVV10", "program": "dft", "energy_above_hull_meV_per_atom": 254, "band_gap_eV": 2.94, "magnetic_order": "none"}, "notes_on_the_results": {"notes": ["With 2% less and more volume (steps of 0.02 in ln V), and the shape and atoms relaxed, the pressure changes by +0.36 and −0.31 GPa, which is a bulk modulus of 16.5 GPa. Each 1% of volume changes a by 0.13%, b by 0.27% and c by 0.60%.", "The r²SCAN+rVV10 gap changes by −25 meV when squeezed and by +25 meV when stretched, so dE/d ln V is 1.26 eV and dE/dP is −75.9 meV per GPa.", "The least direct gap changes by −6 meV when squeezed and by +6 meV when stretched, so its dE/d ln V is 0.31 eV and its dE/dP is −18.6 meV per GPa.", "A small strain leads to a lower energy, so the structure may be unstable, and these results are for it with its symmetry kept.", "A slope of under 1 eV in the volume is within the method's error, so even its sign is unsure.", "The remaining notes are on the crystal's structure and ground state.", "Its volume ends 8% smaller than in the measured structure from which it began. The calculation leaves out thermal and zero-point expansion."]}, "run_times": {"this_property": ["r²SCAN+rVV10 relaxation in a fixed cell, 6 runs (32 atoms, 120 k-points): from 12 s (1 step) to 34 s (6 steps) on 16 vCPUs (AMD EPYC), summing to 2.3 min.", "r²SCAN+rVV10 single point with band energies, 3 runs (32 atoms, 24 k-points, bands at 28 k-points): 7 to 10 s each on 16 vCPUs (AMD EPYC), summing to 25 s.", "Together these used 43 vCPU-minutes."]}}